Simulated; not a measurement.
{"material": "amorphous SiO₂/largely crystalline HfO₂ with an oxide layer of 50% Ba and 50% Sc", "family": "dipole layers between amorphous silica and largely crystalline hafnia", "design": {"dopant": "Sc", "codopant": "Ba", "share": 50}, "added_cations_1e14_per_cm2": {"Ba": 3.63, "Sc": 3.63}, "method": "Learned potentials made this structure. NEP89 quenched the two films, and PET-MAD relaxed them, and then, with every mass set to 25 u, melted the middle of the stack at 5000 K, held it at 3200 K for 4.5 ps, cooled it to 1400 K in 9 ps and then to 100 K, and relaxed it. r²SCAN at 500 eV (PAW, Γ point, dipole correction) then relaxed it for up to 12 steps, towards 0.12 eV/Å. Atoms tagged 0 stayed where the potentials put them, and those tagged 2 moved as one body. The undoped stacks' and crystalline oxides' values were calculated beforehand in the DFT code, with the same PAW files. A threshold shift is the vacuum step of a blank, which is the same stack with a layer of HfO₂, less this stack's.", "check_against_measurements": "This method missed its check: for six elements, differences between mean shifts were 0.32 V off, where 0.25 was allowed and predicting no change gives 0.44. That supports a large change's direction, and not its size. The other quantities are unchecked. No measured shift was compared for Ba. Measured with Sc alone, in other stacks: −0.05 V for a whole film of its oxide, with fixed charge taken out (Adachi et al., ECS Transactions 11(4), 157, 2007).", "limits": "There is no silicon channel, gate metal or fixed charge, and the layer was put at the interface by hand. The potentials have no explicit long-range electrostatics. PET-MAD's energies favour large dipoles more than r²SCAN's do, so it probably exaggerates differences between layers. The slab's free faces can set its gap. The melt's height is fixed by an assumed volume for each oxide, which the added thickness mostly repeats.", "note": "This is one small glass. Its step scatters from glass to glass by 0.6 to 1.2 V, depending on the layer, so only the mean of many is a prediction. A state's shares are as the DFT code divides it among the atoms, and another division would give other shares.", "zero_of_the_shifts": "The blank only adds HfO₂ to HfO₂, which should shift nothing, yet its vacuum step lies 0.26 ± 0.05 V from that of the stack with no layer, for an unknown cause. So the zero of these shifts is unsure by about that much, and those from the blank were mostly more negative than the measured ones.", "threshold_shift_of_all_cells_V": {"mean": -0.88, "standard_error": 0.081, "cells": 128, "mean_from_the_stack_with_no_layer": -0.615}, "r2SCAN": {"vacuum_step_hafnia_less_silica_eV": 0.918, "slab_gap_eV": 3.394, "highest_filled_state_shares": {"O": 0.95, "Si": 0.0, "Hf": 0.05, "Ba": 0.0, "Sc": 0.0}, "lowest_empty_state_shares": {"O": 0.71, "Si": 0.27, "Hf": 0.0, "Ba": 0.03, "Sc": 0.0}, "threshold_shift_V": -2.489, "largest_force_left_eV_per_angstrom": 0.078, "dopants": {"Ba": {"effective_coordination_number": 6.5, "oxygen_bond_angstrom": 2.79, "share_of_its_oxygens_on_Si": 0.57, "share_of_its_oxygens_on_Hf": 0.46}, "Sc": {"effective_coordination_number": 4.61, "oxygen_bond_angstrom": 2.037, "share_of_its_oxygens_on_Si": 0.5, "share_of_its_oxygens_on_Hf": 0.5}}, "Si_O_Si_bridges": 42, "oxygens_on_one_Si": 12, "O_O_bonds": 0}, "structure_from_the_learned_potentials": {"cell_angstrom": [10.5, 10.5, 29.0], "elements": "O Si Si O O Si Si O O Si O O O O O O Si Si O O O O O Si O O O O O Si O O Si Si Si O O O O O Si O Si O O Si O Si O O O O O O Si Si Si O Si O Si O O O O O Si Si Si O O O O O O O Hf O O Hf Hf O Hf O Hf O O Hf O O O Hf O O Hf O Hf O O Hf O O O O Hf O O O Hf Hf O O O Hf O Hf O Hf O O O Hf O Hf O Hf O O O Hf O O Hf O O Hf O Hf O O O Hf O O O Ba O O O O Sc Ba Ba Sc O Ba O Sc O O O Sc", "tags": "011101101001001000001100111100000101100011010011010001100011010011011000122121121211212112122221111211222212211222212111211221121211122122112122111111111111111111", "positions_angstrom": [[3.617, 1.126, 7.315], [8.392, 0.933, 12.0], [5.991, 0.523, 13.944], [8.325, 0.696, 10.348], [2.63, 7.328, 5.489], [6.882, 6.311, 11.827], [1.567, 1.282, 10.728], [6.095, 4.151, 5.726], [6.665, 4.708, 11.731], [1.507, 3.139, 6.111], [9.418, 0.23, 5.942], [1.825, 8.131, 9.927], [2.141, 4.634, 5.872], [0.182, 6.115, 5.934], [6.384, 2.885, 10.022], [10.441, 2.784, 5.779], [6.279, 2.517, 5.916], [1.749, 6.162, 6.265], [7.219, 9.412, 6.794], [8.988, 1.961, 7.865], [1.971, 10.347, 11.342], [7.145, 0.164, 12.674], [2.459, 2.173, 5.215], [8.832, 9.543, 6.895], [8.173, 2.576, 11.999], [4.084, 8.91, 10.529], [8.094, 6.77, 10.845], [9.842, 4.584, 13.197], [9.32, 8.074, 6.499], [2.61, 7.685, 8.584], [4.846, 8.746, 6.255], [6.202, 2.205, 7.515], [6.778, 5.261, 6.716], [5.839, 5.899, 14.464], [9.443, 6.507, 6.87], [0.31, 1.2, 9.705], [5.938, 6.848, 15.762], [1.699, 2.822, 7.706], [9.465, 6.393, 8.502], [7.808, 2.2, 5.464], [0.354, 5.744, 12.67], [5.582, 6.954, 11.11], [3.26, 8.761, 6.032], [0.033, 6.046, 11.046], [5.09, 1.649, 5.199], [9.194, 1.832, 6.24], [2.909, 1.637, 9.806], [2.537, 8.832, 11.221], [9.324, 9.931, 8.394], [8.716, 4.346, 10.071], [3.969, 6.852, 8.898], [2.619, 8.9, 7.51], [6.53, 4.688, 8.216], [6.952, 6.604, 13.398], [7.554, 3.649, 10.951], [3.077, 2.262, 8.342], [6.088, 8.315, 7.162], [6.265, 6.781, 6.671], [9.267, 5.918, 10.07], [9.764, 0.722, 12.762], [3.602, 1.123, 5.684], [1.42, 2.421, 11.806], [8.343, 5.433, 6.371], [1.749, 6.509, 7.872], [4.423, 5.874, 13.716], [6.233, 4.408, 14.921], [5.746, 3.326, 8.593], [9.37, 0.885, 9.078], [4.963, 7.69, 9.869], [5.972, 8.356, 8.794], [3.092, 10.142, 5.182], [4.138, 3.494, 8.442], [9.113, 3.57, 16.096], [0.294, 8.003, 21.795], [0.343, 9.754, 23.75], [9.421, 5.843, 19.659], [1.709, 9.753, 22.275], [4.372, 2.183, 19.265], [1.043, 2.571, 14.684], [6.958, 2.746, 22.293], [0.109, 7.732, 19.674], [5.546, 1.001, 21.805], [2.4, 6.39, 17.327], [3.121, 7.632, 15.757], [9.549, 4.497, 23.385], [1.189, 9.691, 20.11], [8.402, 9.75, 23.815], [7.747, 4.587, 19.72], [7.002, 1.206, 17.884], [8.069, 4.496, 22.006], [4.809, 1.134, 13.022], [6.958, 6.247, 22.293], [3.144, 9.751, 23.809], [8.403, 6.25, 23.815], [1.708, 2.752, 22.272], [6.92, 9.737, 20.108], [3.014, 2.726, 18.032], [2.125, 5.252, 15.596], [0.424, 5.621, 17.508], [6.961, 9.748, 22.289], [6.358, 8.674, 17.715], [4.406, 9.808, 19.786], [5.588, 2.746, 23.766], [5.542, 4.496, 21.807], [1.708, 6.253, 22.275], [2.824, 8.003, 21.991], [4.015, 7.576, 18.371], [8.072, 7.998, 22.002], [9.548, 7.999, 23.385], [0.615, 4.556, 19.383], [6.693, 6.333, 20.067], [5.543, 7.992, 21.806], [8.402, 2.746, 23.818], [9.55, 1.0, 23.384], [5.588, 6.245, 23.766], [4.894, 8.597, 16.174], [0.292, 4.502, 21.793], [5.871, 1.061, 19.672], [2.728, 4.692, 18.402], [3.779, 10.037, 16.949], [0.345, 2.752, 23.75], [0.531, 3.982, 16.017], [9.007, 8.353, 18.762], [4.291, 4.5, 23.387], [5.587, 9.749, 23.756], [2.858, 9.488, 18.564], [9.442, 3.269, 19.464], [2.826, 1.0, 21.989], [7.251, 4.092, 17.877], [4.291, 7.999, 23.387], [1.558, 2.81, 20.152], [6.936, 2.725, 20.244], [0.528, 1.132, 19.611], [2.822, 4.505, 21.991], [0.344, 6.25, 23.751], [8.117, 9.81, 17.775], [0.297, 1.006, 21.793], [4.292, 0.999, 23.386], [9.576, 0.698, 18.333], [0.823, 2.974, 17.676], [8.075, 0.999, 21.998], [5.643, 8.121, 19.582], [3.145, 2.752, 23.802], [3.145, 6.253, 23.806], [1.877, 5.19, 12.742], [5.355, 0.553, 10.716], [0.325, 7.011, 13.707], [1.471, 6.27, 20.157], [5.605, 9.607, 14.628], [2.05, 0.858, 18.362], [2.599, 6.638, 13.983], [3.521, 3.325, 13.771], [0.301, 9.438, 14.602], [8.743, 2.514, 17.75], [1.377, 8.076, 18.052], [8.396, 6.482, 16.622], [8.812, 9.234, 16.093], [10.443, 2.711, 13.102], [2.569, 8.199, 12.644], [4.155, 2.85, 16.433], [6.619, 1.559, 14.984], [6.13, 2.982, 16.273]]}, "structure_after_r2SCAN": {"cell_angstrom": [10.5, 10.5, 29.0], "elements": "O Si Si O O Si Si O O Si O O O O O O Si Si O O O O O Si O O O O O Si O O Si Si Si O O O O O Si O Si O O Si O Si O O O O O O Si Si Si O Si O Si O O O O O Si Si Si O O O O O O O Hf O O Hf Hf O Hf O Hf O O Hf O O O Hf O O Hf O Hf O O Hf O O O O Hf O O O Hf Hf O O O Hf O Hf O Hf O O O Hf O Hf O Hf O O O Hf O O Hf O O Hf O Hf O O O Hf O O O Ba O O O O Sc Ba Ba Sc O Ba O Sc O O O Sc", "tags": "011101101001001000001100111100000101100011010011010001100011010011011000122121121211212112122221111211222212211222212111211221121211122122112122111111111111111111", "positions_angstrom": [[3.617, 1.126, 7.315], [8.443, 0.991, 11.989], [5.896, 0.527, 13.596], [8.431, 0.793, 10.326], [2.63, 7.328, 5.489], [6.92, 6.386, 11.791], [1.595, 1.312, 10.69], [6.095, 4.151, 5.726], [6.68, 4.788, 11.682], [1.507, 3.139, 6.111], [9.418, 0.23, 5.942], [1.818, 8.154, 9.905], [2.141, 4.634, 5.872], [0.182, 6.115, 5.934], [6.401, 2.917, 10.017], [10.441, 2.784, 5.779], [6.279, 2.517, 5.916], [1.749, 6.162, 6.265], [7.219, 9.412, 6.794], [8.988, 1.961, 7.865], [1.893, 10.369, 11.325], [7.164, 0.163, 12.479], [2.459, 2.173, 5.215], [8.832, 9.543, 6.895], [8.155, 2.62, 12.012], [4.065, 8.966, 10.443], [8.108, 6.822, 10.777], [9.93, 4.635, 13.02], [9.32, 8.074, 6.499], [2.61, 7.685, 8.584], [4.846, 8.746, 6.255], [6.202, 2.205, 7.515], [6.778, 5.261, 6.716], [5.916, 5.969, 14.351], [9.443, 6.507, 6.87], [0.415, 1.191, 9.575], [5.896, 6.93, 15.638], [1.699, 2.822, 7.706], [9.465, 6.393, 8.502], [7.808, 2.2, 5.464], [0.458, 5.794, 12.558], [5.605, 7.039, 11.108], [3.26, 8.761, 6.032], [0.084, 6.151, 10.962], [5.09, 1.649, 5.199], [9.194, 1.832, 6.24], [2.964, 1.608, 9.79], [2.54, 8.904, 11.17], [9.324, 9.931, 8.394], [8.742, 4.37, 10.079], [3.969, 6.852, 8.898], [2.619, 8.9, 7.51], [6.53, 4.688, 8.216], [7.065, 6.733, 13.34], [7.566, 3.689, 10.959], [3.077, 2.262, 8.342], [6.088, 8.315, 7.162], [6.265, 6.781, 6.671], [9.285, 5.94, 10.064], [9.8, 0.789, 12.768], [3.602, 1.123, 5.684], [1.376, 2.466, 11.724], [8.343, 5.433, 6.371], [1.749, 6.509, 7.872], [4.566, 5.892, 13.497], [6.438, 4.516, 14.729], [5.746, 3.326, 8.593], [9.44, 0.899, 9.056], [4.941, 7.708, 9.869], [5.972, 8.356, 8.794], [3.092, 10.142, 5.182], [4.138, 3.494, 8.442], [9.306, 3.65, 15.659], [0.473, 8.402, 21.413], [0.522, 10.153, 23.368], [9.592, 6.225, 19.348], [1.888, 10.151, 21.893], [4.549, 2.549, 18.934], [1.282, 2.743, 14.549], [7.137, 3.144, 21.912], [0.217, 8.102, 19.319], [5.725, 1.399, 21.423], [2.504, 6.683, 17.096], [3.146, 7.824, 15.462], [9.728, 4.895, 23.004], [1.33, 10.068, 19.732], [8.58, 10.149, 23.433], [7.917, 4.976, 19.353], [7.133, 1.576, 17.464], [8.248, 4.894, 21.625], [4.77, 1.046, 12.553], [7.136, 6.645, 21.911], [3.323, 10.149, 23.427], [8.582, 6.648, 23.433], [1.887, 3.15, 21.89], [7.099, 10.112, 19.713], [3.146, 3.065, 17.759], [2.379, 5.38, 15.426], [0.52, 5.915, 17.155], [7.14, 10.146, 21.907], [6.492, 9.026, 17.326], [4.585, 10.192, 19.351], [5.766, 3.144, 23.384], [5.721, 4.894, 21.425], [1.886, 6.651, 21.893], [3.003, 8.402, 21.609], [4.144, 7.92, 18.022], [8.251, 8.396, 21.62], [9.727, 8.397, 23.003], [0.758, 4.906, 19.105], [6.864, 6.73, 19.683], [5.722, 8.39, 21.424], [8.581, 3.144, 23.437], [9.729, 1.398, 23.002], [5.767, 6.643, 23.384], [4.933, 8.757, 15.934], [0.471, 4.9, 21.412], [6.052, 1.438, 19.322], [2.836, 5.008, 18.158], [3.743, 10.247, 16.493], [0.524, 3.15, 23.369], [0.686, 4.248, 15.753], [9.122, 8.655, 18.35], [4.47, 4.898, 23.005], [5.766, 10.147, 23.374], [2.966, 9.838, 18.227], [9.606, 3.615, 19.183], [3.005, 1.399, 21.607], [7.513, 4.448, 17.511], [4.47, 8.398, 23.005], [1.749, 3.163, 19.799], [7.11, 3.099, 19.851], [0.661, 1.519, 19.25], [3.001, 4.903, 21.609], [0.523, 6.648, 23.37], [8.278, 10.131, 17.382], [0.476, 1.404, 21.411], [4.471, 1.397, 23.004], [9.692, 1.021, 18.012], [0.911, 3.282, 17.429], [8.254, 1.397, 21.617], [5.823, 8.495, 19.221], [3.324, 3.15, 23.42], [3.324, 6.652, 23.424], [1.981, 5.252, 12.544], [5.618, 0.438, 10.351], [0.435, 6.994, 13.669], [1.642, 6.686, 19.741], [5.572, 9.608, 14.276], [2.211, 1.214, 18.022], [2.751, 6.644, 13.82], [3.672, 3.313, 13.544], [0.8, 9.562, 14.578], [8.912, 2.861, 17.438], [1.473, 8.436, 17.672], [8.557, 6.816, 16.129], [9.02, 9.542, 15.73], [10.474, 2.753, 13.134], [2.619, 8.28, 12.588], [4.274, 3.096, 16.16], [6.377, 1.659, 14.604], [6.234, 3.051, 16.031]]}, "run_times": ["melt and quench of 2 cells with the learned potential PET-MAD, 64 runs (162 atoms): 1,989 to 7,762 s each on 4 vCPUs (AMD EPYC, Intel Xeon).", "r²SCAN relaxation, 128 runs (162 atoms): 109 to 644 s each on 16 vCPUs (AMD EPYC, Intel Xeon).", "HSE06 single point, 4 runs (162 atoms): 524 to 730 s each on 16 vCPUs (AMD EPYC)."]}